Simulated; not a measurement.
{"compound": "Zr(C11H19NSi)Cl2", "formula": "C11H19Cl2NSiZr", "g_per_mol": 355.5, "ligands_with_charges_guessed_from_their_bond_lengths": {"C11H19NSi": "CC(C)(C)[N-][Si](C)(C)c1ccc[cH-]1, bound by 5 C and 1 N in the start", "Cl": "[Cl-], bound by 1 Cl in the start"}, "crystal": "This packing is hypothetical. The start is the measured structure of Ti(C11H19NSi)Cl2 (at 150 K, Erben et al., 2005, doi:10.1107/S1600536804031332; COD 2204986), with its Ti replaced by Zr. A real crystal of the compound, if there is one, may pack or join in another way, which would probably make it less volatile. Some of its sites were disordered, and only one of each was kept. As it's used here, it's in P-1 and is made of molecules, with 2 C11H19Cl2NSiZr in a primitive cell.", "method": "Plane-wave PAW DFT in VASP 6.6.1, at 520 eV, without spin–orbit coupling. rev-vdW-DF2 relaxed the crystal, with its cell and in its starting symmetry unless a mode at Γ proved clearly unstable, and the free molecule. r²SCAN-D4, r²SCAN+rVV10 and, in all but the dearest crystals, PBE0-D4 are single points on those structures. The compound is taken to stay this crystal and to evaporate whole: melting, other crystal forms, the loss of a ligand and decomposition weren't calculated, so a value doesn't show that it can be sublimed. Each molecule is in a cube that keeps it over 9 Å from its images, with a dipole correction. The crystal's k-mesh is 2×2×2 for its energies, in a primitive cell of 8.3×8.4×12.9 Å. PBE0's exact exchange is cut off at 7 Å in both phases. No larger or smaller molecule was tried in the vapour. Its vibrations weren't calculated, so it has no vapour pressure, and the crystal's stability is untested.", "known_errors": ["In a check against measurements, rev-vdW-DF2 met our marks for enthalpies and temperatures, but missed our mark for changes between like compounds. They're mostly halides, carbonyls, cyclopentadienyls and β-diketonates, with no amide or alkoxide. Some vibrations, single points and gases' shapes were redone after its first scores.", "On 69 measured crystals the enthalpy's mean error was 13% in rev-vdW-DF2, 13% in r²SCAN-D4, 19% in r²SCAN+rVV10 and 11% in PBE0-D4, with biases of +8%, +3%, +17% and +3%. Part of that is the measurements', as two of one compound differ by 13% on average, in the 39 that have several. In rev-vdW-DF2 the change between 92 like pairs was off by 14 kJ/mol (81% of its mean size), with the right sign in 40 of the 53 changes of 10 kJ/mol or more.", "On 29, the kelvins at which a measured pressure is reached were off by 8%, 12%, 8% and 12%, in that order of methods, and the pressures by a mean 1.0, 1.6, 1.0 and 1.7 powers of ten. For the 16 metal-organics, hypothetical packings included, log10 of the calculated pressure over the measured one averaged +1.2, +1.9, +0.1 and +2.4, and 9 M(acac)3's entropies of sublimation were 12 to 20% too high, which r²SCAN+rVV10's high enthalpies offset.", "Hypothetical packings were off by 24% in 25 enthalpies and 15% in 6 temperatures, in rev-vdW-DF2. The worst temperature, ZrBr4's, was off by -44%.", "A second DFT program, our DFT code, repeated 44 early crystals' static energies on the same structures. It differed by a mean 1.5% in r²SCAN+rVV10, but was always lower in rev-vdW-DF2: by 4 to 7% for compounds with carbon, and by up to 18% for halides.", "In small crystals, 680 eV (six tested) or finer grids (five) moved the static energies by 0.6% at most. Another 3 Å on the least vacuum and the mesh's least repeat (eleven) moved them by up to 0.3%, or 2% in SbI3. A larger cell for the vibrations moved six crystals' entropies by up to 1.6%, and their lowest optical modes by up to 7%, but in 39 whose first cell had forces of over 0.04 eV/Å it moved the entropy by up to 6%, and in 17 of those a low mode by 10 to 58%. ", "For a random 30 early molecules of over 35 atoms, a longer search of the gas's shapes, from another seed, gained at most 0.6 kJ/mol (0.3% of the static energy). "], "spin": {"net_unpaired_electrons": "0", "about": "No other spin of the crystal's own molecule was calculated."}, "sublimation": [{"change": "Zr(C11H19NSi)Cl2, crystal → Zr(C11H19NSi)Cl2, gas", "static_energy_kJ_per_mol": {"rev-vdW-DF2": 107.4, "r²SCAN-D4": 90.6, "r²SCAN+rVV10": 106.2, "PBE0-D4": 93.7, "range": "16.8 kJ/mol, 17% of their mean size"}, "enthalpy_at_298_K_kJ_per_mol_guessed_as_2RT_less": {"rev-vdW-DF2": 102.4, "r²SCAN-D4": 85.7, "r²SCAN+rVV10": 101.2, "PBE0-D4": 88.7, "range": "16.7 kJ/mol, 18% of their mean size"}}], "parts_of_the_first_static_energy_kJ_per_mol": {"parting_the_rigid_molecules_in_rev-vdW-DF2": 110.6, "their_relaxing_in_the_gas_in_rev-vdW-DF2": -3.3, "the_D4_term_of_r²SCAN-D4": 58.5, "the_D4_term_of_PBE0-D4": 95.8}, "in_rev-vdW-DF2": {"mean_bonds_Å": {"relaxed_crystal": {"Zr–Cl": 2.417, "Zr–N": 2.06, "Zr–C": 2.493}, "gas": {"Zr–Cl": 2.397, "Zr–N": 2.065, "Zr–C": 2.503}}, "crystal": {"density_g_per_cm3": 1.548, "short_contacts_between_molecules_Å": {"Cl···H": 2.71, "C···C": 3.33, "H···H": 2.21}, "space_group": "P-1", "hall_symbol": "-P 1", "cell_Å_and_degrees": [8.316, 8.413, 12.854, 73.972, 89.174, 62.837], "fractional_sites": "Zr 0.6356 0.3630 0.8193; Cl 0.4187 0.6905 0.7431; Cl 0.8754 0.3484 0.9319; Si 0.7183 0.0445 0.7203; N 0.7537 0.2415 0.7005; C 0.8340 0.4949 0.6257; C 0.7927 0.3249 0.5050; C 0.0630 0.1606 0.6505; C 0.8598 0.3043 0.6211; C 0.5768 0.0569 0.6036; C 0.9281 0.8114 0.7669; C 0.5396 0.2033 0.9869; C 0.3787 0.3200 0.9106; C 0.6636 0.0656 0.9413; C 0.4047 0.2538 0.8183; C 0.5823 0.0952 0.8355; H 0.8839 0.4853 0.7076; H 0.6899 0.6026 0.6041; H 0.9129 0.5436 0.5679; H 0.6452 0.4211 0.4837; H 0.8182 0.1889 0.4964; H 0.8642 0.3809 0.4446; H 0.1454 0.2075 0.5946; H 0.0872 0.0235 0.6447; H 0.1124 0.1404 0.7347; H 0.4574 0.1965 0.5717; H 0.6544 0.0259 0.5352; H 0.5274 0.9528 0.6319; H 0.0042 0.7748 0.6988; H 0.8879 0.7021 0.8042; H 0.0218 0.8072 0.8285; H 0.5632 0.2172 0.0664; H 0.2580 0.4393 0.9214; H 0.8019 0.9597 0.9787; H 0.3086 0.3196 0.7436"}, "gas": {"Zr(C11H19NSi)Cl2": {"search": "The learned potential OrbMol-v2 relaxed 16 shaken starts, with any groups turned, and no other isomer tried. DFT relaxed the shape that it has in the crystal's start, and the potential's lowest. They ended within 0.3 kJ/mol.", "ligand_atoms_at_bonding_distance": "Zr has 5 C and 2 Cl and 1 N", "dipole_D": 3.5, "structure_Å": "Zr 0.044 0.020 0.884; Cl -0.050 -2.059 2.076; Cl -1.464 1.592 1.885; Si 0.831 0.157 -2.083; N -0.547 -0.244 -1.076; C -1.864 -1.573 -2.700; C -2.686 0.666 -1.901; C -2.654 -1.298 -0.345; C -1.921 -0.609 -1.506; C 1.598 -1.289 -2.998; C 0.571 1.599 -3.254; C 1.976 1.545 1.527; C 2.479 0.218 1.598; C 1.622 1.802 0.178; C 2.433 -0.334 0.292; C 1.892 0.637 -0.611; H -1.401 -1.094 -3.578; H -2.880 -1.885 -2.989; H -1.284 -2.474 -2.446; H -2.195 1.175 -2.744; H -2.729 1.365 -1.052; H -3.716 0.421 -2.203; H -3.688 -1.542 -0.634; H -2.722 -0.637 0.538; H -2.146 -2.229 -0.052; H 2.603 -1.009 -3.357; H 1.703 -2.169 -2.345; H 1.003 -1.590 -3.873; H -0.105 1.336 -4.083; H 1.536 1.898 -3.695; H 0.146 2.473 -2.737; H 1.864 2.233 2.362; H 2.818 -0.291 2.498; H 1.144 2.713 -0.183; H 2.691 -1.361 0.036"}}}, "run_times": ["r²SCAN single point on a molecule, to choose its spin, in VASP (35 atoms): 54 s on 16 vCPUs (Intel Xeon).", "rev-vdW-DF2 relaxation of a crystal and its cell in VASP (70 atoms): 1,082 s on 16 vCPUs (AMD EPYC).", "single points on a crystal, up to r²SCAN+rVV10, in VASP (70 atoms): 303 s on 16 vCPUs (AMD EPYC).", "single points on a crystal, up to PBE0, in VASP (70 atoms): 3,248 s on 16 vCPUs (AMD EPYC).", "rev-vdW-DF2 single point on a molecule in its crystal's shape, in VASP (35 atoms): 101 s on 16 vCPUs (AMD EPYC).", "a search of a molecule's shapes, with the learned potential OrbMol-v2 (35 atoms): 52 s on 8 vCPUs (Intel Xeon).", "rev-vdW-DF2 relaxation of a molecule in VASP, 2 runs (35 atoms): 480 to 826 s each on 16 vCPUs (AMD EPYC).", "single points on a molecule, up to r²SCAN+rVV10, in VASP (35 atoms): 494 s on 16 vCPUs (AMD EPYC).", "single points on a molecule, up to PBE0, in VASP (35 atoms): 263 s on 16 vCPUs (AMD EPYC)."]}